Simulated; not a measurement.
{"formula": "HgSnAs2", "space_group": "I-42d", "property": "phonon-limited electrical resistivity", "method": {"name": "An attempt at harmonic phonons and their coupling to the electrons by linear response in PBEsol, with spin–orbit coupling", "program": "dft", "known_error": "In our tests on 16 heavy metals it gave 0.6 to 1.3 times the measured resistivities, and typically 0.85 times."}, "notes": ["It's in PBEsol since we don't run r²SCAN's linear response with spin–orbit coupling."], "caution": "Some of these results are doubtful; see the notes after them.", "values": {"resistivity_300K_microohm_cm": null}, "structure": {"cell": {"a": 6.12, "c": 11.998}, "sites": [["Hg", "4a", 0, 0, 0], ["Sn", "4b", 0, 0, 0.5], ["As", "8d", 0.2527, 0.25, 0.125]], "relaxed_in": "r²SCAN+rVV10", "starting_structure": "a calculated one, made by putting other elements into a structure from the Materials Project or the Crystallography Open Database and relaxing it with the learned potential PET-OMat"}, "ground_state": {"method": "r²SCAN+rVV10", "program": "dft", "energy_above_hull_meV_per_atom": 18, "magnetic_order": "none"}, "notes_on_the_results": {"notes": ["No value is given. On its mesh of k-points, and without spin–orbit coupling, PBEsol gives it a gap of about 0.1 eV, so the linear response wasn't started. The crystal may be a semiconductor, or a semimetal whose small pockets that mesh misses.", "The run wasn't on the structure given, but on the one to which it relaxes again in PBEsol without dispersion forces or spin–orbit coupling.", "The remaining notes are on the crystal's structure and ground state.", "The ground state's bands, in r²SCAN+rVV10, touch or overlap only slightly, and that functional can close a real gap."]}, "run_times": {"this_property": ["PBEsol single point, 3 runs (8 atoms): from 7 s (75 k-points) to 12 s (200 k-points) on 4 vCPUs (Intel Xeon), summing to 31 s.", "PBEsol relaxation (8 atoms, 75 k-points, 5 steps): 12 s on 4 vCPUs (Intel Xeon).", "Together these used 2.9 vCPU-minutes."]}}